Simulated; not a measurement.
{"formula": "BaRu2Si2", "space_group": "Fddd", "property": "plasma frequency and Fermi velocity", "method": {"name": "r²SCAN", "program": "The DFT code and BoltzTraP2 26.3.1", "known_error": "In our tests on 28 metals, its plasma frequencies missed the measured ones by 13% in the median and were mostly too high, most of all in the magnets Fe and FeSn, at 1.7 and 2.6 times the measured."}, "notes": ["BoltzTraP2 interpolated the bands from 1331 irreducible k-points. The sums over the Fermi surface are at 300 K, without spin–orbit coupling. The plasma frequency is Drude's, unscreened. All electrons are taken to have one mean free path λ, which isn't calculated. Correlations that make electrons heavier are left out."], "structure": {"origin_choice": 2, "cell": {"a": 6.472, "b": 10.394, "c": 12.094}, "sites": [["Ba", "8a", 0.125, 0.125, 0.125], ["Ru", "16g", 0.125, 0.125, 0.4988], ["Si", "16f", 0.125, 0.4511, 0.125]], "relaxed_in": "r²SCAN", "starting_structure": "a calculated one from the Alexandria database"}, "values": {"plasma_frequency_eV": 2.08, "rms_fermi_velocity_1e5_m_per_s": 3.66, "resistivity_times_mean_free_path_1e-16_ohm_m2": 44.2, "lowest_plasma_frequency_eV": 1.51, "highest_plasma_frequency_eV": 2.43, "resistivity_times_mean_free_path_along_best_axis_1e-16_ohm_m2": 31.7, "resistivity_times_mean_free_path_along_worst_axis_1e-16_ohm_m2": 76.8}, "ground_state": {"method": "r²SCAN", "program": "dft", "energy_above_hull_meV_per_atom": 0, "magnetic_order": "none"}, "notes_on_the_results": {"notes": ["The plasma frequency is 2.43 eV along b, 2.20 along a and 1.51 along c, with a root mean square of 2.08. On their own k-mesh, these sums have 0.25 states per eV and atom at the Fermi level.", "The resistivity times λ is 31.7 × 10⁻¹⁶ Ω m² along b, 42.8 along a and 76.8 along c, with a harmonic mean of 44.2."]}, "run_times": {"this_property": ["r²SCAN single point with band energies, 7 runs (10 atoms, 240 k-points): from 10 s (bands at 77 k-points) to 46 s (bands at 1,331 k-points) on 16 vCPUs (AMD EPYC), summing to 2.4 min.", "BoltzTraP2, band interpolation and Boltzmann transport, 4 runs (10 atoms, 4 bands): from 3 s (77 irreducible k-points) to 9 s (1,331 irreducible k-points) on 4 vCPUs (Intel Xeon), summing to 18 s.", "Together these used 40 vCPU-minutes."]}}